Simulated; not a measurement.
{"formula": "K2BaHgSb2", "space_group": "Pmc2_1", "property": "Mössbauer parameters", "of": {"nucleus": "121Sb"}, "method": {"name": "r²SCAN+rVV10", "program": "dft", "known_error": "In our tests its isomer shifts missed 16 measured ones by 0.5 mm/s on average, and its quadrupole couplings missed 83 measured ones of various elements, three of them Sb's, by 10% in the median."}, "notes": ["The parameters are for atoms at rest. Velocities are for the γ ray of 37.13 keV. The coupling is eQVzz, for the ground level's tabulated quadrupole moment Q of −543 mb (Stone, IAEA, INDC(NDS)-0833, 2021). A site's number counts its element's sites in the structure's order.", "The isomer shift is against InSb, from the density at the nucleus by a straight line that is fitted to the measured shifts of 16 sites. In our tests that line put InSb itself at +0.47 mm/s, and not at zero. How well it ranks similar crystals hasn't been tested.", "Spin–orbit coupling is left out, which can move the gradients at and beside Hg and Sb. In our tests it moved some heavy elements' by next to nothing, and Bi's in Bi₂Se₃ by over half.", "Where the asymmetry is near 1, the signs and Vzz's axis say little.", "The remaining notes are on the crystal's structure and ground state.", "With spin–orbit coupling a gap in r²SCAN+rVV10 is usually too narrow, so it needn't be nearer the real one than the gap without."], "caution": "The crystal's structure or ground state is in some doubt; see the notes after the results.", "values": {"sites": {"Sb1": {"isomer_shift_mm_per_s": 0.37, "quadrupole_coupling_mm_per_s": 12.67, "Vzz_1e21_V_per_m2": -28.9, "asymmetry": 0.77, "Vzz_axis": "at 88° to its shortest bond (to Hg)"}, "Sb2": {"isomer_shift_mm_per_s": 0.51, "quadrupole_coupling_mm_per_s": 12.14, "Vzz_1e21_V_per_m2": -27.7, "asymmetry": 0.92, "Vzz_axis": "along a"}}, "mean_isomer_shift_mm_per_s": 0.44}, "structure": {"cell": {"a": 5.013, "b": 9.794, "c": 8.574}, "sites": [["K", "2a", 0, 0.1619, 0], ["K", "2b", 0.5, 0.0753, 0.3274], ["Ba", "2a", 0, 0.454, 0.3527], ["Hg", "2b", 0.5, 0.3226, 0.6898], ["Sb", "2a", 0, 0.1776, 0.6094], ["Sb", "2b", 0.5, 0.384, 0.0684]], "relaxed_in": "r²SCAN+rVV10", "starting_structure": "a calculated one, made by putting other elements into a structure from the Materials Project or the Crystallography Open Database and relaxing it with the learned potential PET-OMat"}, "ground_state": {"method": "r²SCAN+rVV10", "program": "dft", "energy_above_hull_meV_per_atom": 0, "magnetic_order": "none"}, "notes_on_the_results": {"notes": ["By Löwdin's projections, Sb1's valence shell holds 1.74 s and 4.40 p electrons, of which the p orbital along the axis of Vzz holds 1.62 electrons, and the two across it 1.39 each on average; Sb2's valence shell holds 1.64 s and 4.22 p electrons, of which the p orbital along the axis of Vzz holds 1.50 electrons, and the two across it 1.36 each on average. These counts move charge from anions to cations, so they compare only between sites with like neighbours, and to about 0.03 electron. In our tests such counts followed large changes of a gradient, but not always those of about 10%. In a few test crystals an s electron was worth about −19 mm/s of shift, and a p electron +1.", "The remaining notes are on the crystal's structure and ground state.", "In r²SCAN+rVV10, a gap as narrow as this crystal's is often half the real one, or less."]}, "run_times": {"this_property": ["r²SCAN+rVV10 single point with electric field gradients (12 atoms, 108 k-points): 38 s on 4 vCPUs (AMD EPYC).", "r²SCAN+rVV10 single point (12 atoms, 108 k-points): 42 s on 4 vCPUs (AMD EPYC).", "Together these used 5.3 vCPU-minutes."]}}